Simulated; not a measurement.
{"formula": "MnInO3", "space_group": "P6_3cm", "property": "electric field gradients and quadrupole couplings", "method": {"name": "r²SCAN+U (U = 1.7 eV on Mn)", "program": "dft", "known_error": "In our tests on 74 crystals, none a known magnet or with a U, 83 quadrupole couplings lay typically 10% from the measured ones, but small ones can be far off, and in four salts with nearly degenerate d orbitals Fe's Mössbauer splittings were mostly 1.6 to 3 times too large."}, "notes": ["The gradients are for atoms at rest. Vzz is the tensor's principal value of largest size. A coupling is the size of eQVzz/h, for the isotope's tabulated quadrupole moment Q (Stone, IAEA, INDC(NDS)-0833, 2021). A site's number counts its element's sites in the structure's order.", "Spin–orbit coupling is left out, which can move the gradients at and beside In. In our tests it moved some heavy elements' by next to nothing, and Bi's in Bi₂Se₃ by over half.", "The remaining notes are on the crystal's structure and ground state.", "In our tests on oxides, the gap in r²SCAN with a U missed measured ones by 0.5 eV on average, and was about as often too wide as too narrow.", "r²SCAN+U can choose the wrong magnetic order, or give one to a crystal that really has none."], "caution": "The crystal's structure or ground state is in some doubt; see the notes after the results.", "values": {"sites": {"Mn": {"Vzz_1e21_V_per_m2": 4.91, "asymmetry": 0.04, "isotope": "55Mn", "quadrupole_coupling_size_MHz": 39.2, "highest_NQR_line_MHz": 11.8}, "In1": {"Vzz_1e21_V_per_m2": 2.3, "asymmetry": 0.04, "Vzz_axis": "along c (towards a neighbouring O)", "isotope": "115In", "quadrupole_coupling_size_MHz": 42.9, "highest_NQR_line_MHz": 7.16}, "In2": {"Vzz_1e21_V_per_m2": 7.95, "asymmetry": 0.0, "Vzz_axis": "along c", "isotope": "115In", "quadrupole_coupling_size_MHz": 148, "highest_NQR_line_MHz": 24.7}, "O1": {"Vzz_1e21_V_per_m2": -4.55, "asymmetry": 0.0, "isotope": "17O", "quadrupole_coupling_size_MHz": 2.82, "highest_NQR_line_MHz": 0.845}, "O2": {"Vzz_1e21_V_per_m2": -6.52, "asymmetry": 0.03, "isotope": "17O", "quadrupole_coupling_size_MHz": 4.03, "highest_NQR_line_MHz": 1.21}, "O3": {"Vzz_1e21_V_per_m2": 2.54, "asymmetry": 0.15, "isotope": "17O", "quadrupole_coupling_size_MHz": 1.57, "highest_NQR_line_MHz": 0.469}, "O4": {"Vzz_1e21_V_per_m2": 2.76, "asymmetry": 0.49, "isotope": "17O", "quadrupole_coupling_size_MHz": 1.71, "highest_NQR_line_MHz": 0.492}}}, "structure": {"cell": {"a": 5.912, "c": 11.477}, "sites": [["Mn", "6c", 0.3347, 0, 0], ["In", "2a", 0, 0, 0.228], ["In", "4b", "1/3", "2/3", 0.2634], ["O", "2a", 0, 0, 0.026], ["O", "4b", "1/3", "2/3", 0.4831], ["O", "6c", 0.3097, 0, 0.8348], ["O", "6c", 0.3591, 0, 0.1646]], "relaxed_in": "r²SCAN+U (U = 1.7 eV on Mn)", "starting_structure": "a calculated one from the Materials Project"}, "ground_state": {"method": "r²SCAN+U", "program": "dft", "energy_above_hull_meV_per_atom": 0, "magnetic_order": "ferrimagnetic"}, "notes_on_the_results": {"notes": ["By Löwdin's projections, In1's p orbital along the axis of Vzz holds 0.41 electrons, and the two across it 0.39 each on average; In2's p orbital along the axis of Vzz holds 0.40 electrons, and the two across it 0.40 each on average. These counts move charge from anions to cations, so they compare only between sites with like neighbours, and to about 0.03 electron. In our tests an imbalance of under 0.2 electron followed the gradient poorly.", "The gradients are those of the magnetic state, whose order, uneven filling of the orbitals or slight distortion can give a site a gradient or an asymmetry that the structure's symmetry forbids. Where it makes a site's atoms differ, the largest is given. Vzz runs from +4.09 to +4.91 at Mn. An NQR line leaves out the hyperfine field of that order, which would split it.", "The remaining notes are on the crystal's structure and ground state.", "The crystal's relaxation began in space group P-3c1 with 30 atoms in the primitive cell, and didn't keep that symmetry.", "The electrons with a U may settle in several states, and this is the lowest that a search found in this cell."]}, "run_times": {"this_property": ["r²SCAN+U single point with electric field gradients (30 atoms, 192 k-points, spin-polarised): 2.3 min on 16 vCPUs (AMD EPYC).", "r²SCAN+U single point (30 atoms, 192 k-points, spin-polarised): 3.1 min on 16 vCPUs (AMD EPYC).", "Together these used 87 vCPU-minutes."]}}